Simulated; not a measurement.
{"property": "capture of carriers at a defect's level", "host": "rock-salt MgO", "formula": "MgO", "space_group": "Fm-3m", "defect": "Fe on a site of Mg", "symbol": "Fe_Mg", "level": "(+2/+1)", "series": ["Capture at the levels of Fe_Mg in rock-salt MgO", "Capture at the (+2/+1) level of Fe_Mg in rock-salt MgO, alone and with a neighbouring defect", "Capture at the (+2/+1) level of defects on a site of Mg in rock-salt MgO", "Capture at the (+2/+1) level of Fe on a cation's site, in several hosts"], "method": "Every value is calculated by DFT, and not measured, in our plane-wave PAW DFT code. Each is under its method's name: the screened hybrid HSE06; DD-r²SCAN, which is r²SCAN with a share of 1/ε∞ = 0.333 of unscreened exact exchange; the middle-range hybrid HISS; or plain r²SCAN, whose gap is too narrow. The cell has 160 sites, on r²SCAN's lattice, with one mean-value k-point and smooth cutoffs centred on 510 eV (HSE06 and HISS) and 540 eV (DD-r²SCAN and r²SCAN). Each charge's start came from a search of many sites, shapes and spins in r²SCAN and HSE06. HSE06 relaxed those starts. To find two states that a downhill path joins, one charge's structure is then given the other charge and relaxed. Each method relaxed both states at those spins, and followed each along the line through the minima, with closed shells kept unpolarised. Lower electronic states were searched for at both minima's structures, and not at the other points. The points take a looser SCF tolerance than the default, which moved a test's energy by under 0.2 meV. Where the carrier leaves its orbital on the defect, the difference of the two curves is extended as a straight line. Levels have Kumagai and Oba's correction (Phys. Rev. B 89, 195205), and count from that method's own band edges. The ions beyond the cell are added, as a second vibration that a point charge displaces, to the relaxation energies, Huang–Rhys factors, light, barriers and cross-sections. Cross-sections follow Alkauskas, Yan and Van de Walle (Phys. Rev. B 90, 075202), on each method's anharmonic curves. All take HSE06's electron–phonon coupling with the bands within 26 meV of the edge, uncorrected for the cell's charge, and a point charge's Sommerfeld factor at HSE06's harmonic mean mass. That analysis is by our own code. There is no spin–orbit coupling, dispersion term, vibrational entropy or narrowing of the gap by vibrations.", "lab_check": {"result": "This kind missed most of the marks that were set before it was compared with measurements. Only its levels passed. The figures are HSE06's, mostly for Si, Ge and GaN, and no gate oxide or silicon nitride was checked.", "levels": "Passed in HSE06 and DD-r²SCAN, and missed in the other two. 55 of 57 were found, and missed by 0.13 eV on average (10% of the gap), and by up to 0.67. DD-r²SCAN's missed by 0.13, HISS's by 0.18 and r²SCAN's by 0.28. Differences within a host missed by 0.14 eV, which is 90% of their mean size, though those over 0.2 eV had the right sign in 93% of pairs. The only three in oxides (Ga₂O₃ and ZnO) were all about 0.4 eV too shallow (34 to 71% of their depth). HSE06's gaps of GaN and AlN are 8% too narrow, and the other hybrids' 5 to 16% too wide. Oxides' gaps may be further off.", "relaxation_energies": "Missed. 20 were too large by 0.17 eV on average (53% of the measured mean), as an offset and not a factor, and the other hybrids' were larger still. In GaN about 0.07 eV of that comes from how the measured ones are defined. Changes within a host were good to 28%, and those over 0.1 eV had the right sign in 96% of pairs. Ten phonon energies were 37% too low, largely as they leave out the ions beyond the cell.", "light": "Missed. All 16 energies were too low, by 0.45 eV on average (17%; DD-r²SCAN's missed by 12% and HISS's by 11%) and by up to 1.3 in ZnO, though changes over 0.2 eV within a host all had the right sign. Ten widths in GaN were within 11% on average, but their order was unreliable.", "cross_sections": "Missed badly. 30 of 44 got a value. The 16 that release under three times their relaxation energy were off by a median factor of 10, and by up to 10⁵. The other 14 were off by a median factor of about 6,000, and by up to 10¹⁰ or more, nearly all too low, as were all 7 at attractive centres.", "barriers": "Missed. The cross-sections' own had a value for only 11, which missed by 0.02 eV on average, or as much as their size. Of the 16 classical barriers on the curves, 8 were under 0.1 eV, and the rest were 0.12 to 2.3 eV. So a high barrier or a small cross-section here doesn't show that the real capture is slow."}, "known_error": "A random sample, of 69 levels of 25 defects, was repeated in HSE06 in a cell about twice as large, at one k-point. In gaps over 2 eV the levels moved by 0.3% of the gap on average, the relaxation energies by 1.5% of their mean and the barriers by 5% of theirs. In narrower gaps those were 1.3%, 7% and 27%, the last mostly in a few cases. Cross-sections typically moved under twofold, but at worst by over 10⁵ (in Ge). By the later, fuller set of those repeats, about one in nine distances between the minima, and one in seven Huang–Rhys factors, moved by 10% or more. Searching 26 crossings in all coordinates changed their barriers by about 20% of their mean, and lowered 5 by over 0.1 eV. In a small cell, VASP's HSE06 repeated 172 sums of the two relaxation energies to 0.3% of their mean in the wider gaps, and to 0.5% in the narrower. In one more it ended in another electronic state, and was 55% higher. A barrier that rests on an extended curve is rough. Searching 47 defects again, with three times the random moves, found a state that was over 0.1 eV lower at 5 of their 154 stable charges (3%), all in oxides.", "definitions": "Q is the mass-weighted distance along the straight line from the higher charge's minimum (x = 0) to the lower's (x = 1). A charge's relaxation energy is its energy at the other's structure above its own minimum. Its phonon energy is from the cell's curvature along Q about that minimum, and its Huang–Rhys factor counts the phonons in its relaxation. A barrier on the curves is the least classical energy at which the two states meet, with the carrier at its band's edge. Tunnelling or a crossing off the line can make a real activation energy far lower, and a repulsive centre's field adds to it. Marcus's is (released − λ)²/4λ, for the mean relaxation energy λ, where the two are within twofold. A capture is inverted if it releases more than the final charge's relaxation energy. Light's energies are vertical ones, between the level and that band's edge. They're given where they lie in the gap and both charges keep the carrier on the defect, and don't show that it glows. A width is at half height, for a Gaussian. It takes one vibration along the line for all those in the cell, and so is narrower than they would give wherever soft and stiff ones both take part. A cross-section is for direct capture by many phonons alone, into one final structure, and is the coefficient over √(3kT/m), with the density-of-states mass. It leaves out capture through excited or hydrogen-like states, other vibrations, Auger capture and light, so a real one can be far larger. The carrier is taken to be in its band, though many oxides trap holes by themselves. A host's atom between the sites, with an empty site beside it, has sometimes just swung aside by about 1 Å, with its bonds whole. A small v is a vacancy.", "band_gap_eV": {"HSE06": 6.54, "DD-r²SCAN": 8.62, "HISS": 7.81, "r²SCAN": 5.69}, "level_above_valence_band_eV": {"HSE06": 0.23, "DD-r²SCAN": 0.64, "HISS": 0.39, "r²SCAN": 0.07}, "distance_between_the_minima_u½Å": {"HSE06": 1.56, "DD-r²SCAN": 1.53, "HISS": 1.61, "r²SCAN": 1.47}, "longest_move_of_an_atom_Å": {"HSE06": 0.15, "DD-r²SCAN": 0.15, "HISS": 0.16, "r²SCAN": 0.15}, "part_of_each_relaxation_energy_from_ions_beyond_the_cell_eV": 0.42, "states": [{"charge": 2, "net_spin_μB": 4, "structure_in_HSE06": "One Fe lies on a 6-fold site of Mg, with 6 O at 1.89 to 2.09 Å.", "relaxation_is_a_rough_one_from_an_extended_curve_in": "HSE06, DD-r²SCAN, HISS and r²SCAN", "relaxation_energy_eV": {"HSE06": 1.19, "DD-r²SCAN": 1.2, "HISS": 1.32, "r²SCAN": 1.15}, "phonon_energy_meV": {"HSE06": 57, "DD-r²SCAN": 57, "HISS": 59, "r²SCAN": 56}, "Huang_Rhys_factor": {"HSE06": 18.0, "DD-r²SCAN": 18.0, "HISS": 20.0, "r²SCAN": 18.0}}, {"charge": 1, "net_spin_μB": 5, "structure_in_HSE06": "One Fe lies on a 6-fold site of Mg, with 6 O at 2.05 Å.", "relaxation_energy_eV": {"HSE06": 1.49, "DD-r²SCAN": 1.5, "HISS": 1.63, "r²SCAN": 1.37}, "phonon_energy_meV": {"HSE06": 59, "DD-r²SCAN": 60, "HISS": 60, "r²SCAN": 59}, "Huang_Rhys_factor": {"HSE06": 23.0, "DD-r²SCAN": 23.0, "HISS": 25.0, "r²SCAN": 21.0}}], "electron_capture": {"reaction": "Fe_Mg(+2) + e⁻ → Fe_Mg(+1)", "centre": "attractive", "energy_released_eV": {"HSE06": 6.31, "DD-r²SCAN": 7.99, "HISS": 7.42, "r²SCAN": 5.62}, "barrier_on_the_curves_eV": {"HSE06": "over 2.5", "DD-r²SCAN": "over 2.5", "HISS": "over 2.5", "r²SCAN": "over 2.5"}, "Marcus's_barrier_eV": {"HSE06": "over 2.5", "DD-r²SCAN": "over 2.5", "HISS": "over 2.5", "r²SCAN": "over 2.5"}, "emitted_light_eV": {"HSE06": 4.82, "DD-r²SCAN": 6.49, "HISS": 5.79, "r²SCAN": 4.26}, "its_width_at_0_K_eV": {"HSE06": 0.8, "DD-r²SCAN": 0.81, "HISS": 0.84, "r²SCAN": 0.76}, "doubts_on_the_cross_section": "In HSE06 the capture releases over three times its relaxation energy, where one vibration gives far too little, and other routes usually take over. The coupling along the line is very weak, as it is where symmetry forbids it, so other vibrations, or a band just past the edge, may carry the capture. An attractive centre often captures much faster through its hydrogen-like states.", "direct_multiphonon_cross_section_at_300_K_cm²": {"HSE06": "under 1e-24", "DD-r²SCAN": "under 1e-24", "HISS": "under 1e-24", "r²SCAN": "under 1e-24"}, "in_HSE06": {"coupling_eV_per_u½Å": 0.0006, "coupling_taken_at": "Fe_Mg(+2)", "Sommerfeld_factor_at_300_K": 20.0}}, "hole_capture": {"reaction": "Fe_Mg(+1) + h⁺ → Fe_Mg(+2)", "centre": "repulsive", "energy_released_eV": {"HSE06": 0.23, "DD-r²SCAN": 0.64, "HISS": 0.39, "r²SCAN": 0.07}, "barrier_rests_on_an_extended_curve_in": "DD-r²SCAN and r²SCAN", "barrier_on_the_curves_eV": {"DD-r²SCAN": 0.08}, "Marcus's_barrier_eV": {"HSE06": 0.23, "DD-r²SCAN": 0.09, "HISS": 0.2, "r²SCAN": 0.28}, "absorbed_light_that_frees_the_carrier_eV": {"HSE06": 1.72, "DD-r²SCAN": 2.14, "HISS": 2.02, "r²SCAN": 1.43}, "doubts_on_the_cross_section": "The coupling along the line is very weak, as it is where symmetry forbids it, so other vibrations, or a band just past the edge, may carry the capture.", "direct_multiphonon_cross_section_at_300_K_cm²": {"HSE06": 3.1e-24, "DD-r²SCAN": 6.2e-22, "HISS": 1.4e-23, "r²SCAN": "under 1e-24"}, "its_range_among_the_hybrids_in_decades": 2.3, "in_HSE06": {"coupling_eV_per_u½Å": 0.0009, "coupling_taken_at": "Fe_Mg(+2)", "Sommerfeld_factor_at_300_K": 0.0013, "coefficient_at_300_K_cm³_per_s": 2.4e-17, "cross_section_cm²": {"150 K": "under 1e-24", "450 K": 3.8e-23}, "its_activation_energy_near_300_K_eV": 0.17}}, "agreement_between_methods": {"the_level_lies": {"in the gap's lower half": "HSE06, DD-r²SCAN, HISS and r²SCAN"}, "the_lower_barrier_on_the_curves_is": {"the hole's": "HSE06, DD-r²SCAN, HISS and r²SCAN"}, "the_electron's_capture_is": {"inverted": "HSE06, DD-r²SCAN, HISS and r²SCAN"}, "the_hole's_capture_is": {"not inverted": "HSE06, DD-r²SCAN, HISS and r²SCAN"}, "range_of_λ_among_the_hybrids_as_percent_of_its_mean": 10}, "atoms_in_HSE06": {"orbital_that_takes_the_carrier": "By Löwdin's projections at x = 0.5 and one k-point, which can make like atoms differ, it has 25% on Fe1 (mostly d), 16% on O1 (mostly p), 16% on O2 (mostly p), 16% on O3 (mostly p) and 16% on O4 (mostly p), and 1% on the half of the atoms that is furthest from the defect.", "bonds_and_near_distances_that_change_most_Å_from_+2_to_+1": ["Mg3–O2 2.393 → 2.182", "Mg4–O1 2.394 → 2.183", "O4–Mg2 2.392 → 2.183", "Mg1–O3 2.392 → 2.183", "O2–Fe1 1.894 → 2.048", "O1–Fe1 1.894 → 2.047"], "columns": "atom | place at x = 0, in Å from the defect's middle | move to x = 1, in Å | moments at x = 0 and 1, in μB | Bader charges likewise", "nearest_atoms": ["Fe1 | 0.00 0.00 0.00 | 0.00 0.00 0.00 | 3.52 4.18 | 1.97 1.89", "O1 | 0.00 0.00 -1.89 | 0.00 0.00 -0.15 | 0.03 0.12 | -1.47 -1.63", "O2 | 0.00 0.00 1.89 | 0.00 0.00 0.15 | 0.03 0.12 | -1.47 -1.63", "O3 | 0.00 1.90 0.00 | 0.00 0.15 0.00 | 0.03 0.12 | -1.47 -1.63", "O4 | 0.00 -1.90 0.00 | 0.00 -0.15 0.00 | 0.03 0.12 | -1.47 -1.63", "O5 | 2.09 0.00 0.00 | -0.04 0.00 0.00 | 0.14 0.12 | -1.61 -1.63", "O6 | -2.09 0.00 0.00 | 0.04 0.00 0.00 | 0.14 0.12 | -1.61 -1.63", "Mg1 | 0.00 4.29 0.00 | 0.00 -0.06 0.00 | 0.00 0.01 | 1.74 1.74", "Mg2 | 0.00 -4.29 0.00 | 0.00 0.06 0.00 | 0.00 0.01 | 1.74 1.74", "Mg3 | 0.00 0.00 4.29 | 0.00 0.00 -0.06 | 0.00 0.01 | 1.74 1.74", "Mg4 | 0.00 0.00 -4.29 | 0.00 0.00 0.06 | 0.00 0.01 | 1.74 1.74"]}, "curves_in_HSE06": {"columns": "x | Q in u½Å | the cell's energy in eV above its own minimum, of Fe_Mg(+2) | of Fe_Mg(+1). Brackets mark a point that the curve leaves out, as one charge's electrons are changing their state there or before it, and a dash one that wasn't obtained.", "points": ["-1.40 | -2.19 | 2.639 | 7.567", "-1.08 | -1.68 | 1.433 | 5.371", "-0.75 | -1.16 | 0.631 | 3.600", "-0.40 | -0.62 | 0.167 | 2.204", "0.00 | 0.00 | 0.000 | 1.073", "0.25 | 0.39 | 0.056 | 0.589", "0.50 | 0.78 | 0.211 | 0.257", "0.75 | 1.17 | 0.444 | 0.063", "1.00 | 1.56 | (0.669) | 0.000", "1.37 | 2.13 | (0.814) | 0.137", "1.78 | 2.77 | – | 0.605", "2.17 | 3.38 | – | 1.419", "2.56 | 3.99 | – | 2.635"]}, "host_crystal": {"primitive_cell_Å": ["2.1019 -2.1019 0.0000", "-2.1019 0.0000 -2.1019", "2.1019 2.1019 0.0000"], "supercell_matrix": [[1, 4, 5], [-1, -2, 3], [3, -2, -1]], "nearest_image_Å": 12.6, "means_over_directions_in_r²SCAN": {"optical_permittivity": 3.01, "static_permittivity": 9.8, "mean_longitudinal_optical_phonon_meV": 89}, "masses_of_one_band_and_valley_in_HSE06": {"electron": {"density_of_states": 0.36, "harmonic_mean": 0.36}, "hole": {"density_of_states": 2.3, "harmonic_mean": 0.86}}}, "run_times": ["HSE06 relaxation and search for lower electronic states in our DFT code, 3 runs (160 atoms): 30 to 36 s each on one H100.", "HSE06 in our DFT code: both charges' relaxations, the points of both curves, and the searches for lower electronic states (160 atoms): 251 s on one H100.", "HSE06 relaxation of the perfect supercell, and band edges in the primitive cell, in our DFT code (160 atoms): 14 s on one H200.", "HSE06 electron–phonon couplings with the band edges in our DFT code (160 atoms): 78 s on one H100.", "DD-r²SCAN in our DFT code: both charges' relaxations, the points of both curves, and the searches for lower electronic states (160 atoms): 301 s on one H100.", "DD-r²SCAN relaxation of the perfect supercell, and band edges in the primitive cell, in our DFT code (160 atoms): 20 s on one H200.", "HISS in our DFT code: both charges' relaxations, the points of both curves, and the searches for lower electronic states (160 atoms): 290 s on one H100.", "HISS relaxation of the perfect supercell, and band edges in the primitive cell, in our DFT code (160 atoms): 35 s on one H200.", "r²SCAN in our DFT code: both charges' relaxations, the points of both curves, and the searches for lower electronic states (160 atoms): 1,050 s on 32 vCPUs (Intel Xeon 6975P-C).", "r²SCAN relaxation of the perfect supercell, and band edges in the primitive cell, in our DFT code (160 atoms): 13 s on 32 vCPUs (AMD EPYC)."]}